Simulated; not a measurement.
{"formula": "RbSc3F10", "space_group": "Pmma", "property": "relaxed structure and formation energy", "method": {"name": "r²SCAN", "program": "dft", "known_error": "On oxides and halides in our tests, it missed measured formation enthalpies by 0.07 eV per atom and volumes by 1% on average. Its competing phases and elements may have used any of our builds. Put on one zero, their energies agreed within 0.13 meV per atom in nine of ten, but about one magnetic run in fifty ended in another state."}, "notes": ["The hull is built from a list of measured and predicted phases of these elements, in the same method. Most of those were relaxed by a learned potential and then loosely by DFT, which in a few left the potential's cell as it was.", "In our tests the cohesive energies of 22 transition metals missed by 0.4 eV per atom on average, and a compound carries its elements' errors in proportion.", "A label such as Sc1 counts that element's sites, in the structure's order.", "The formation energy is relative to bcc Rb, hcp Sc (ferromagnetic in r²SCAN, unlike the real metal; the moments lower that metal by about 40 meV per Sc atom) and F₂ molecules.", "The gap of a halide in r²SCAN is typically 25 to 35% too narrow, by our tests."], "caution": "Some of these results are doubtful; see the notes after them.", "structure": {"cell": {"a": 7.921, "b": 7.587, "c": 6.605}, "sites": [["Rb", "2e", 0.25, 0, 0.0145], ["Sc", "2b", 0, 0.5, 0], ["Sc", "4h", 0, 0.2299, 0.5], ["F", "2d", 0, 0.5, 0.5], ["F", "2f", 0.25, 0.5, 0.0745], ["F", "4i", 0.0215, 0, 0.677], ["F", "4k", 0.25, 0.2193, 0.4381], ["F", "8l", 0.0467, 0.3044, 0.8024]], "relaxed_in": "r²SCAN", "before_relaxation": {"source": "a calculated one from the Materials Cloud three-dimensional crystals database, as copied in the data set Massive Atomic Diversity", "space_group": "Pmma", "cell": {"a": 7.96, "b": 7.574, "c": 6.632}, "sites": [["Rb", "2e", 0.25, 0, 0.0076], ["Sc", "2b", 0, 0.5, 0], ["Sc", "4h", 0, 0.2301, 0.5], ["F", "2d", 0, 0.5, 0.5], ["F", "2f", 0.25, 0.5, 0.0638], ["F", "4i", 0.0145, 0, 0.6775], ["F", "4k", 0.25, 0.2208, 0.4503], ["F", "8l", 0.0403, 0.3042, 0.802]]}}, "values": {"formation_energy_eV_per_atom": -4.116, "energy_above_hull_meV_per_atom": 2, "cohesive_energy_eV_per_atom": 5.66, "band_gap_eV": 6.39, "gap_is_direct": false, "least_direct_gap_eV": 6.46, "density_g_per_cm3": 3.43, "volume_Å3_per_atom": 14.18, "magnetic_order": "none", "dimensions_of_bonding": 3, "is_polar": false, "nearest_neighbours_Å": {"Sc–F": 2.01, "Rb–F": 2.87}, "neighbours": {"Rb": "10 F at 2.87 to 3.26 Å [4 more F at 3.51 Å]", "Sc1": "6 F (4 at 2.01 and 2 at 2.04 Å) [ScF₆ octahedron, angles 85 to 95°]", "Sc2": "7 F (2 at 2.02, 1 at 2.05 and 4 at 2.11 Å) [ScF₇ pentagonal bipyramid]", "F1": "2 Sc at 2.05 Å (180° apart)", "F2": "2 Sc at 2.04 Å (152° apart)", "F3": "2 Sc at 2.11 Å (112° apart) and 2 Rb at 2.87 and 2.96 Å", "F4 and F5": "2 Sc at 2.01 to 2.11 Å (141 to 156° apart) and 1 Rb at 3.14 to 3.26 Å"}, "shortest_distances_of_other_pairs_Å": {"Sc–Sc": 3.49, "Rb–Rb": 3.97}, "lowest_mixture_of_other_formulas": [{"formula": "RbSc2F7", "space_group": "Cmmm", "share_of_atoms": 0.714, "formation_energy_eV_per_atom": -4.064, "structure_is_by_analogy": true}, {"formula": "ScF3", "space_group": "Pm-3m", "share_of_atoms": 0.286, "formation_energy_eV_per_atom": -4.256, "structure_is_from": "the Materials Project"}], "energy_above_that_mixture_meV_per_atom": 2}, "notes_on_the_results": {"notes": ["A learned potential took the relaxation's first steps, and DFT finished it. Its relaxation looked for no distortion of lower symmetry, except any that an order of spins or orbitals brings. A separate calculation of its harmonic phonons, in the same method, gave an imaginary mode. That may mean that the crystal would distort at 0 K. These values are for the structure as given.", "Through its 6 F, Sc1 shares corners with 6 Sc (Sc–F–Sc 141 to 152°). Through its 7 F, Sc2 shares an edge with 1 Sc, and corners with 5 Sc. That count leaves out Rb.", "Another structure of this formula, one built by analogy with a form of RbLu₃F₁₀, in space group Cmce, lies 1 meV per atom below the crystal, which counts as a tie, and has nearly the same volume.", "No moments survive from a start with parallel spins.", "The band gap is indirect, from Γ to the zone-boundary point k = (0, 0, 0.5). The least direct gap lies at the zone-boundary point k = (0, 0.5, 0). Here k is in the reciprocal axes of the conventional cell."]}, "run_times": {"relaxation_and_ground_state": ["The learned potential PET-MAD, first guess at the structure, which DFT may not use (28 atoms): 15 s on 4 vCPUs (AMD EPYC).", "r²SCAN single point (28 atoms, 36 k-points, spin-polarised): 29 s on 4 vCPUs (AMD EPYC).", "r²SCAN single point (28 atoms, 96 k-points): 12 s on 16 vCPUs (AMD EPYC).", "r²SCAN relaxation (28 atoms, 36 k-points, 5 steps): 9 s on 16 vCPUs (AMD EPYC).", "r²SCAN single point with band energies, 2 runs (28 atoms, 36 k-points): 10 s (bands at 12 k-points) and 14 s (bands at 36 k-points) on 16 vCPUs (AMD EPYC).", "Together these used 15 vCPU-minutes."]}}